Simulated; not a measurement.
{"formula": "Sr4Ce3NpN8", "space_group": "R-3m", "property": "electric field gradients and quadrupole couplings", "method": {"name": "r²SCAN", "program": "dft", "known_error": "In our tests on 74 crystals, none a known magnet or with a U, 83 quadrupole couplings lay typically 10% from the measured ones, but small ones can be far off, and in four salts with nearly degenerate d orbitals Fe's Mössbauer splittings were mostly 1.6 to 3 times too large."}, "notes": ["The gradients are for atoms at rest. Vzz is the tensor's principal value of largest size. A coupling is the size of eQVzz/h, for the isotope's tabulated quadrupole moment Q (Stone, IAEA, INDC(NDS)-0833, 2021). A site's number counts its element's sites in the structure's order.", "Spin–orbit coupling is left out, which can move the gradients at and beside Ce and Np. In our tests it moved some heavy elements' by next to nothing, and Bi's in Bi₂Se₃ by over half.", "The gradients are those of the magnetic state, whose order, uneven filling of the orbitals or slight distortion can give a site a gradient or an asymmetry that the structure's symmetry forbids. Where it makes a site's atoms differ, the largest is given. An NQR line leaves out the hyperfine field of that order, which would split it.", "The remaining notes are on the crystal's structure and ground state.", "A partly filled 5f shell has several states in r²SCAN, and a calculation can end in one that is up to 0.1 eV per atom above the lowest, with another gap and another ranking of the magnetic orders.", "The ground state's moments on neptunium are the spins alone, without the orbital moments that spin–orbit coupling brings. The real moments on neptunium, and their order, may be quite different, or they may vanish.", "r²SCAN puts the filled 5f levels of neptunium too high and the empty ones too low, so the real gap may be much wider than r²SCAN's.", "The ground state's two gaps alone don't show whether spin–orbit coupling has inverted the bands.", "With spin–orbit coupling a gap in r²SCAN is usually too narrow, unless the bands are inverted, so it needn't be nearer the real one than the gap without.", "r²SCAN can choose the wrong magnetic order, or give one to a crystal that really has none."], "structure": {"cell": {"a": 7.249, "c": 17.963}, "sites": [["Sr", "3a", 0, 0, 0], ["Sr", "9e", 0.5, 0, 0], ["Ce", "9d", 0.5, 0, 0.5], ["Np", "3b", 0, 0, 0.5], ["N", "6c", 0, 0, 0.2353], ["N", "18h", 0.1638, 0.8362, 0.5688]], "relaxed_in": "r²SCAN", "starting_structure": "a calculated one from the Alexandria database"}, "values": {"sites": {"Sr1": {"Vzz_1e21_V_per_m2": -5.5, "asymmetry": 0.0, "isotope": "87Sr", "quadrupole_coupling_size_MHz": 40.6, "highest_NQR_line_MHz": 6.77}, "Sr2": {"Vzz_1e21_V_per_m2": -6.84, "asymmetry": 0.01, "isotope": "87Sr", "quadrupole_coupling_size_MHz": 50.4, "highest_NQR_line_MHz": 8.4}, "Ce": {"Vzz_1e21_V_per_m2": null}, "Np": {"Vzz_1e21_V_per_m2": null}, "N1": {"Vzz_1e21_V_per_m2": 0.96, "asymmetry": 0.0, "Vzz_axis": "along c", "isotope": "14N", "quadrupole_coupling_size_MHz": 0.474, "highest_NQR_line_MHz": 0.355}, "N2": {"Vzz_1e21_V_per_m2": 0.63, "asymmetry": 0.19, "Vzz_axis": "at 55° to its shortest bond (to Np)", "isotope": "14N", "quadrupole_coupling_size_MHz": 0.31, "highest_NQR_line_MHz": 0.247}}}, "ground_state": {"method": "r²SCAN", "program": "dft", "energy_above_hull_meV_per_atom": 8, "magnetic_order": "ferromagnetic"}, "notes_on_the_results": {"notes": ["In 10²¹ V/m², Vzz comes out as +18.0 (asymmetry 0.11) at Ce and +20.6 (asymmetry 0.00) at Np. That isn't given as a value, since the f shell may be partly filled, and this calculation can't be relied on for which of its orbitals are filled.", "By Löwdin's projections, N1's p orbital along the axis of Vzz holds 1.35 electrons, and the two across it 1.37 each on average; N2's p orbital along the axis of Vzz holds 1.36 electrons, and the two across it 1.37 each on average. These counts move charge from anions to cations, so they compare only between sites with like neighbours, and to about 0.03 electron. In our tests an imbalance of under 0.2 electron followed the gradient poorly."]}, "run_times": {"this_property": ["r²SCAN single point with electric field gradients (16 atoms, 196 k-points, spin-polarised): 19 s on 16 vCPUs (AMD EPYC).", "r²SCAN single point (16 atoms, 196 k-points, spin-polarised): 51 s on 16 vCPUs (Intel Xeon).", "Together these used 19 vCPU-minutes."]}}